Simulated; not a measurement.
{"formula": "TiO2", "space_group": "Pbcn", "property": "electronic permittivity and Born charges", "method": {"name": "HSE06 perturbation theory, with the ions held, on the structure from r²SCAN", "program": "dft", "known_error": "In our tests of HSE06 on 19 crystals without moments, the electronic permittivity was typically 2% from the measured one, and at worst 35% too low."}, "notes": ["The indices and the reflectance, at normal incidence, hold well below the gap and above the vibrations, and the polarisability is by Clausius and Mossotti's relation. A single permittivity is a mean over directions, and the single index and the reflectance follow from the mean electronic permittivity. The principal indices are listed lowest first, and the birefringence is their spread.", "Tensors have x along a and y in the plane of a and b, and a Born tensor is that of the atom at its site's listed position, with a row for each direction of the field.", "The structure's stability wasn't tested in HSE06.", "The remaining notes are on the crystal's structure and ground state.", "A real form can lie above another if it is made at high pressure or temperature. DFT can also misrank two forms, as r²SCAN puts rutile above anatase, and hcp Co above bcc.", "In a wide-gap oxide of Ti, V, Nb, Ta, Mo or W, the gap in r²SCAN is typically 0 to 15% below the measured edge of absorption, by our tests."], "values": {"electronic_permittivity": 5.92, "refractive_index": 2.43, "principal_refractive_indices": [2.309, 2.472, 2.514], "birefringence": 0.205, "reflectance_below_the_gap": 0.174, "electronic_polarisability_Å3_per_formula_unit": 4.55, "electronic_permittivity_tensor": [[6.32, 0, 0], [0, 5.33, 0], [0, 0, 6.11]], "born_charges_e": [{"site": "Ti", "mean": 6.06, "tensor": [[6.51, 0, -0.33], [0, 5.32, 0], [-0.19, 0, 6.35]]}, {"site": "O", "mean": -3.03, "tensor": [[-3.25, -1.4, -1.45], [-1.18, -2.66, -0.09], [-1.31, -0.06, -3.18]]}]}, "measured": ["Measured on TiO2 (rutile, P42/mnm): electronic permittivity 7.37 (weighted mean over directions).", "Measured on TiO2 (phase not stated): refractive index 2.584 (single crystal).", "Measured on TiO2 (phase not stated): refractive index 2.58.", "Measured on TiO2 (anatase, I41/amd): refractive index 2.54 (at 589 nm, mean of principal indices).", "Measured on TiO2 (phase not stated): size of the birefringence 0.287 (single crystal).", "Measured on TiO2 (rutile, P42/mnm): size of the birefringence 0.287 (mean value).", "Measured on TiO2 (rutile, P42/mnm): size of the birefringence 0.287 (at 589 nm)."], "structure": {"cell": {"a": 4.545, "b": 5.514, "c": 4.894}, "sites": [["Ti", "4c", 0, 0.1757, 0.25], ["O", "8d", 0.2289, 0.1182, 0.5809]], "relaxed_in": "r²SCAN", "starting_structure": "a measured one from the Crystallography Open Database"}, "ground_state": {"method": "r²SCAN", "program": "dft", "energy_above_hull_meV_per_atom": 8, "magnetic_order": "none"}, "notes_on_the_results": {"notes": ["The remaining notes are on the crystal's structure and ground state.", "The crystal lies 8 meV per atom above another structure of this formula, a measured one (COD 7206075) in space group I4_1/amd."]}, "run_times": {"this_property": ["HSE06 single point (12 atoms, 24 k-points): 12 s on 16 vCPUs (AMD EPYC).", "HSE06 DFPT permittivity and Born charges with their ground state (12 atoms, 24 k-points, 32-point k-mesh for the field's response in a reduced basis, 3×3×3 k-mesh for the exact exchange in that response): 8.3 min on 16 vCPUs (AMD EPYC).", "Together these used 2.3 vCPU-hours."]}}